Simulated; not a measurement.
{"formula": "Mo15Se19", "space_group": "P6_3/m", "property": "vacancy", "of": {"defect": "Mo vacancy", "site": ["Mo", "12i", 0.1838, 0.6842, 0.1342], "charge": 0}, "method": {"name": "r²SCAN supercell, relaxed in a fixed cell", "program": "dft", "known_error": "In 25 pure metals the vacancy's energy was 0.3 eV from the measured one on average and up to 1.1 eV off; no alloy or metallic compound was checked, and of magnetic compounds only two oxides, whose O vacancies were 0.3 and 0.9 eV too high."}, "notes": ["It is in a supercell of 68 atoms that repeats every 9.6 Å.", "An element's sites are numbered in the order in which the structure lists them."], "caution": "Some of these results are doubtful; see the notes after them.", "structure": {"cell": {"a": 9.614, "c": 19.773}, "sites": [["Mo", "6h", 0.1684, 0.5119, 0.25], ["Mo", "12i", 0.018, 0.1674, 0.0591], ["Mo", "12i", 0.1838, 0.6842, 0.1342], ["Se", "4e", 0, 0, 0.1608], ["Se", "4f", "1/3", "2/3", 0.0322], ["Se", "6h", 0.0352, 0.6897, 0.25], ["Se", "12i", 0.0054, 0.373, 0.1444], ["Se", "12i", 0.0308, 0.3246, 0.5476]], "relaxed_in": "r²SCAN", "starting_structure": "a calculated one from the Materials Project"}, "values": {"formation_energy_with_its_atom_put_in_its_element_eV": 2.1, "the_same_with_no_atom_moved_eV": 2.7, "element_as": "bcc Mo (space group Im-3m)", "change_of_net_moment_muB": 0.0}, "ground_state": {"method": "r²SCAN", "program": "dft", "energy_above_hull_meV_per_atom": 47, "magnetic_order": "none"}, "notes_on_the_results": {"notes": ["Of the sites that DFT relaxed, the cheapest is Mo3.", "Relaxing moves the nearest atoms: 5 Se by between 0.43 Å inwards and 0.26 Å outwards; 4 Mo by between 0.10 Å inwards and 0.02 Å outwards.", "A learned potential (PET-OMat) gave DFT its first guesses, and found no other low minimum by pushing the atoms around this vacancy. From the undistorted crystal, DFT reached the same energy. Also relaxed: Mo2, 0.21 eV higher (its largest move is Se's 0.20 Å); Mo1, 0.53 eV higher (its largest move is Se's 0.16 Å). That comparison is only on the relaxation's coarser k-points.", "The crystal lies above a mixture that has elemental Mo, so Mo's chemical potential in it may be above the element's, which would raise the energy by as much."]}, "run_times": {"this_property": ["The learned potential PET-OMat, relaxations of a supercell with a vacancy (67 atoms, 3 defect positions): 52 s on 16 vCPUs (Intel Xeon).", "r²SCAN relaxation in a fixed cell, 4 runs (18 k-points): from 2.4 min (68 atoms, 6 steps) to 3.0 min (67 atoms, 8 steps) on 16 vCPUs (AMD EPYC), summing to 11 min.", "r²SCAN single point, 7 runs (67 atoms): from 3.1 min (18 k-points, spin-polarised) to 5.9 min (108 k-points) on 16 vCPUs (AMD EPYC), summing to 27 min.", "r²SCAN single point, 5 runs: from 68 s (68 atoms, 18 k-points) to 8.8 min (68 atoms, 108 k-points) on 4 vCPUs, summing to 25 min.", "r²SCAN single point, 2 runs (67 atoms, 18 k-points, spin-polarised): 5.0 min each on 16 vCPUs (AMD EPYC).", "r²SCAN relaxation in a fixed cell (67 atoms, 18 k-points, 9 steps): 8 s on one H100 GPU.", "Together these used 15 vCPU-hours and 8 s of an H100.", "Its runs, timed or not, include those on the perfect crystal, but not any shared ones behind its element's energy."]}}